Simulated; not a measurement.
{"formula": "Ba3PuO6", "space_group": "P2_1/c", "property": "relaxed structure and formation energy", "method": {"name": "r²SCAN", "program": "dft", "known_error": "On compounds of Pa to Cm in our tests, with or without rVV10, it missed over 50 measured formation enthalpies by 0.07 to 0.08 eV per atom and 147 volumes by 2.2% on average."}, "notes": ["A learned potential took the relaxation's first steps, and DFT finished it. No distortion of lower symmetry was looked for, except any that an order of spins or orbitals brings, so the crystal may be unstable against one.", "The values with spin–orbit coupling rest on a further run, with no atom moved and the spins started along c. All the others leave it out. With Pa to Cm we haven't tested the coupling's effect on the formation energy against measurement, and it can differ much between functionals and between programs.", "The hull is built from a list of measured and predicted phases of these elements, in the same method. Most of those were relaxed by a learned potential and then loosely by DFT, which in a few left the potential's cell as it was.", "In our tests the cohesive energies of Th to Cm missed by up to 1 eV per atom.", "The density takes Pu's mass number as 244.", "A label such as Ba1 counts that element's sites, in the structure's order.", "The formation energy is relative to bcc Ba, distorted δ-Pu (not its usual form, antiferromagnetic in r²SCAN, unlike the real metal) and O₂ molecules.", "A partly filled 5f shell has several states in r²SCAN, and a calculation can end in one that is up to 0.1 eV per atom above the lowest, with another gap and another ranking of the magnetic orders.", "The moments on plutonium are the spins alone, without the orbital moment, which opposes the spin and is usually as large or larger. The real moments on plutonium, and their order, may be quite different, or they may vanish.", "Plutonium has no stable isotope, so this crystal is radioactive.", "Its gap is called direct or indirect in the zone of the magnetic cell, which is twice as large as the crystal's primitive cell and folds its bands. r²SCAN puts the filled 5f levels of plutonium too high and the empty ones too low, so the real gap may be much wider than r²SCAN's, as it was by 1.5 to 2 eV in our tests of three dioxides.", "r²SCAN can choose the wrong magnetic order, or give one to a crystal that really has none."], "caution": "Some of these results are doubtful; see the notes after them.", "values": {"formation_energy_eV_per_atom": -3.014, "energy_above_hull_meV_per_atom": 0, "cohesive_energy_eV_per_atom": 5.65, "band_gap_eV": 0.96, "gap_is_direct": true, "least_direct_gap_eV": 0.96, "density_g_per_cm3": 6.84, "volume_Å3_per_atom": 18.24, "magnetic_order": "antiferromagnetic", "kind_of_order_is_decided_in_this_method": false, "net_moment_μB_per_formula_unit": 0.0, "formation_energy_with_spin_orbit_eV_per_atom": -3.066, "band_gap_with_spin_orbit_eV": 1.3, "dimensions_of_bonding": 3, "is_polar": false, "nearest_neighbours_Å": {"Pu–O": 2.04, "Ba–O": 2.61}, "neighbours": {"Ba1": "6 O (2 at 2.61, 2 at 2.63 and 2 at 2.65 Å) [BaO₆ octahedron, angles 84 to 96°]", "Ba2": "8 O at 2.64 to 3.34 Å [1 more O at 3.79 Å]", "Pu": "6 O (2 at 2.04 and 4 at 2.09 Å) [PuO₆ octahedron]", "O1": "1 Pu at 2.09 Å and 3 Ba (1 at 2.63, 1 at 2.64 and 1 at 2.74 Å)", "O2": "1 Pu at 2.04 Å and 4 Ba (1 at 2.61, 1 at 2.69 and 2 at 3.12 Å)", "O3": "1 Pu at 2.09 Å and 4 Ba (3 at 2.65 to 2.92 and 1 at 3.34 Å)"}, "shortest_distances_of_other_pairs_Å": {"Ba–Ba": 3.7, "Ba–Pu": 3.74}, "lowest_mixture_of_other_formulas": [{"formula": "Ba2PuO5", "space_group": "C2/c", "share_of_atoms": 0.8, "formation_energy_eV_per_atom": -3.04, "structure_is_from": "Alexandria"}, {"formula": "BaO", "space_group": "Fm-3m", "share_of_atoms": 0.2, "formation_energy_eV_per_atom": -2.759, "structure_is_from": "the Materials Project"}], "energy_above_that_mixture_meV_per_atom": -30}, "measured": ["Measured on Ba3PuO6 (phase not stated): formation enthalpy -2997 kJ/mol (single crystal, 298.15 K)."], "structure": {"cell": {"a": 6.284, "b": 6.474, "c": 10.919, "beta": 124.78}, "sites": [["Ba", "2a", 0, 0, 0], ["Ba", "4e", 0.256, 0.0419, 0.7464], ["Pu", "2d", 0.5, 0, 0.5], ["O", "4e", 0.1792, 0.0528, 0.2824], ["O", "4e", 0.2735, 0.6716, 0.0407], ["O", "4e", 0.3953, 0.239, 0.0676]], "relaxed_in": "r²SCAN", "before_relaxation": {"source": "a guess, made by putting other elements into another crystal's structure, and relaxing or resizing it with learned potentials", "space_group": "P2_1/c", "cell": {"a": 6.283, "b": 6.437, "c": 10.896, "beta": 124.62}, "sites": [["Ba", "2a", 0, 0, 0], ["Ba", "4e", 0.2609, 0.0402, 0.7475], ["Pu", "2d", 0.5, 0, 0.5], ["O", "4e", 0.1814, 0.0487, 0.2845], ["O", "4e", 0.2869, 0.6806, 0.0465], ["O", "4e", 0.3916, 0.2429, 0.0682]]}}, "notes_on_the_results": {"notes": ["The lowest orders that were compared lie within 1 meV per magnetic atom of each other, so in this method the crystal would order only below about 10 K, if at all, unless other pairs of spins couple more strongly.", "Through its 6 O, Ba1 shares faces with 2 Ba, edges with 4 Ba, and corners with 2 Ba (Ba–O–Ba 103°) and 6 Pu. Through its 8 O, Ba2 shares faces with 1 Ba and 1 Pu, edges with 6 Ba and 2 Pu, and corners with 7 Ba and 1 Pu. Through its 6 O, Pu shares faces with 2 Ba, edges with 4 Ba, and corners with 8 Ba.", "Learned potentials relaxed some other structures of this formula and put them higher, and DFT didn't calculate them. The nearest is in space group Fm-3m, and is estimated to lie about 125 meV per atom higher.", "The relaxed crystal is itself among the listed phases, one built by analogy with a form of Ba₂SrUO₆.", "The magnetic order is undecided, since the lowest states are too close to rank with confidence.", "The gap depends on the order: in r²SCAN and on the same k-points, another state, with a net moment of 2.0 μB per formula unit, has a gap that is 0.06 eV narrower.", "Its band edges weren't searched for again with spin–orbit coupling, so its gap with that may be too wide.", "Spin–orbit coupling takes its largest spin moment from 2.06 to 0.11 μB.", "A run with spin–orbit coupling can settle in several states, so it was started both afresh and from the saved density of a run without the coupling. A further start, from very small moments on Pu, ended 7 meV per Pu atom below the lower of those, which had a gap of 0.84 eV. So that further start gives the values with the coupling. In the state that is given, Pu's spin density nearly cancels within the atom, so its moment may exist only without the coupling. These starts can't rule out a still lower state. Each run that read the density was on the DFT code, and its time includes a repeat of the run that saved it."]}, "run_times": {"relaxation_and_ground_state": ["The learned potential PET-OMat, first guess at the structure, which DFT may not use (20 atoms): 8 s on 4 vCPUs (AMD EPYC).", "r²SCAN single point, 3 runs (20 atoms): from 20 s (36 k-points, light settings) to 2.4 min (24 k-points, spin-polarised) on 4 vCPUs (Intel Xeon), summing to 4.1 min.", "r²SCAN single point, 21 runs (spin-polarised): from 14 s (20 atoms, 36 k-points, light settings) to 3.7 min (40 atoms, 16 k-points, light settings) on 16 vCPUs, summing to 30 min.", "r²SCAN relaxation (20 atoms, 60 k-points, spin-polarised, 8 steps): 2.9 min on 16 vCPUs (Intel Xeon).", "r²SCAN single point with band energies, 3 runs (40 atoms, spin-polarised): from 1.7 min (16 k-points, bands at 12 k-points) to 5.7 min (54 k-points, bands at 21 k-points) on 16 vCPUs (Intel Xeon), summing to 12 min.", "r²SCAN+SOC single point with band energies, 3 runs (40 atoms, 16 k-points, bands at 12 k-points): 21 to 39 min each on 16 vCPUs (Intel Xeon), summing to 88 min.", "Together these used 36 vCPU-hours."]}}